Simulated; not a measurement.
{"formula": "Sr6TeS4", "space_group": "Cmcm", "property": "Bader charges", "method": {"name": "r²SCAN+rVV10, with Bader's analysis of the density", "program": "our DFT code", "known_error": "In our tests on over 100 crystals, our DFT code's and VASP's mean charges of an element differed by 0.01 e in the median, and by about 0.3 e at most, in perchlorates, where our DFT code's match a calculation with all the electrons."}, "notes": ["Sites are numbered by element in the order of the structure's list, and are given only where an element's atoms differ by 0.05 e or more.", "A Bader charge is not an oxidation state: in a salt it's usually smaller, and in an alloy it also counts how the atoms share the space.", "Our own script averages the atoms' charges, and gives any maximum of the density on a bond between two like atoms of a non-metal or metalloid to those atoms.", "Electrons between the atoms, as in an electride, count as an atom's unless the density has a maximum there.", "The values leave out spin–orbit coupling.", "The remaining notes are on the crystal's structure and ground state.", "r²SCAN+rVV10 can give a metal moments that are too large, or that the real one lacks, and can choose the wrong order."], "caution": "The crystal's structure or ground state is in some doubt; see the notes after the results.", "structure": {"cell": {"a": 4.315, "b": 14.146, "c": 21.796}, "sites": [["Sr", "4a", 0, 0, 0], ["Sr", "4c", 0, 0.1616, 0.25], ["Sr", "8f", 0, 0.2724, 0.5805], ["Sr", "8f", 0, 0.4634, 0.1598], ["Te", "4c", 0, 0.8397, 0.25], ["S", "8f", 0, 0.0951, 0.1222], ["S", "8f", 0, 0.3632, 0.0426]], "relaxed_in": "r²SCAN+rVV10", "starting_structure": "a calculated one from the Alexandria database"}, "values": {"mean_charges_e": {"Sr": 1.4, "Te": -1.61, "S": -1.6}, "charges_of_unlike_sites_e": {"Sr1": 1.47, "Sr2": 1.28, "Sr3": 1.47, "Sr4": 1.35}, "mean_basin_volumes_Å3": {"Sr": 21.0, "Te": 55.1, "S": 36.2}, "electrons_outside_the_atoms_per_formula_unit": 0.37}, "ground_state": {"method": "r²SCAN+rVV10", "program": "our DFT code", "energy_above_hull_meV_per_atom": 88, "magnetic_order": "ferromagnetic", "kind_of_order_is_decided_in_this_method": false}, "notes_on_the_results": {"notes": ["The density has maxima away from the nuclei, whose 0.37 electrons per formula unit belong to no atom.", "The remaining notes are on the crystal's structure and ground state.", "The magnetic order is undecided, since a rougher run with opposed spins, which are slight within the atomic spheres, ended near or below parallel spins and wasn't followed up."]}, "run_times": {"this_property": ["Our DFT code, r²SCAN+rVV10 single point with Bader charges, 2 runs (22 atoms, 160 k-points, spin-polarised): 3.8 to 4.5 min each on 16 vCPUs (Intel Xeon)."]}}